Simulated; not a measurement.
{"material": "amorphous B₅₃Si₄₇ oxynitride with 45% N", "nominal_atomic_percent": {"B": 21.93, "N": 26.38, "O": 32.24, "Si": 19.45}, "how_its_cells_were_made": "The learned potential PET-MAD-S 1.6 cooled 6 melts of about 100 atoms (starting temperature 3700 to 4200 K) at 100 to 120 K/ps, with its pressure corrected to DFT's, to 45% of their starting temperature, and then to 300 K in a few ps. VASP, in r²SCAN+rVV10 without spin, then relaxed each glass's atoms and volume at 0 K. Springs kept the hot anions from pairing. So fast a quench leaves more disorder than a real glass has, and the composition may really crystallise or unmix.", "caution": "Some of these results are doubtful; see the notes after them.", "cell": "Number 1 of 6. One cell's values scatter about the glass's.", "atoms_in_the_cell": {"B": 22, "N": 26, "O": 32, "Si": 19}, "structure": {"method": "A learned potential's quench, last relaxed in r²SCAN+rVV10 by our DFT code.", "cubic_cell_side_angstrom": 10.675, "positions_angstrom": {"B": [[5.82, 3.26, 5.03], [9.86, 6.38, 1.04], [3.87, 1.81, 4.67], [5.48, 5.72, 10.57], [9.16, 9.82, 5.92], [4.68, 7.44, 6.58], [3.61, 4.85, 9.53], [3.46, 2.24, 1.02], [7.52, 5.03, 9.37], [7.8, 1.95, 1.07], [6.8, 10.47, 1.8], [8.99, 0.95, 5.31], [9.96, 2.95, 4.44], [8.97, 0.99, 7.77], [10.57, 4.44, 2.51], [1.72, 3.05, 10.38], [9.7, 5.26, 8.16], [4.6, 2.34, 6.92], [6.53, 6.53, 5.38], [8.72, 7.13, 6.45], [5.84, 9.33, 8.48], [4.07, 9.0, 8.53]], "N": [[4.63, 2.59, 1.38], [0.38, 3.1, 9.87], [4.12, 5.96, 10.42], [7.25, 2.5, 2.31], [8.95, 9.16, 0.2], [3.76, 1.49, 6.06], [1.03, 10.01, 10.65], [1.33, 4.31, 2.89], [9.6, 3.94, 3.42], [2.17, 1.96, 0.59], [8.55, 0.33, 6.57], [0.21, 8.78, 8.74], [4.99, 8.39, 7.63], [9.27, 8.48, 6.3], [8.97, 4.84, 9.36], [7.38, 0.58, 0.68], [6.71, 5.36, 10.49], [10.17, 4.96, 1.19], [8.77, 2.23, 4.76], [5.53, 6.25, 6.4], [9.74, 10.52, 4.76], [2.95, 8.4, 9.22], [5.44, 3.38, 6.42], [9.48, 6.54, 7.53], [3.68, 7.68, 5.51], [5.14, 2.31, 4.19]], "O": [[6.94, 4.77, 8.15], [1.27, 7.84, 6.64], [0.52, 2.64, 4.91], [3.77, 6.06, 3.22], [2.72, 4.32, 4.89], [9.64, 2.18, 7.63], [4.29, 8.68, 3.2], [1.48, 6.71, 4.27], [0.02, 7.2, 0.3], [4.79, 10.11, 8.98], [9.98, 8.87, 2.72], [2.24, 10.65, 8.05], [7.3, 9.25, 2.23], [2.58, 7.88, 1.24], [6.82, 4.05, 4.47], [4.19, 4.79, 8.31], [1.44, 9.26, 4.36], [3.1, 10.47, 1.67], [1.59, 2.4, 7.55], [2.66, 4.0, 9.99], [7.86, 6.5, 5.62], [4.77, 8.5, 0.57], [0.66, 0.39, 2.5], [0.04, 4.52, 7.61], [8.86, 0.54, 9.05], [7.07, 9.39, 9.0], [6.08, 7.05, 4.19], [2.75, 1.88, 3.84], [4.13, 2.09, 8.22], [8.77, 6.92, 1.7], [8.72, 2.66, 0.37], [5.77, 0.32, 2.51]], "Si": [[1.98, 7.95, 5.2], [4.49, 7.3, 4.0], [5.62, 1.97, 2.56], [1.68, 9.55, 9.11], [8.69, 8.55, 1.78], [1.82, 3.17, 4.13], [8.0, 10.3, 10.04], [7.99, 3.27, 3.61], [10.5, 7.91, 7.37], [0.15, 9.94, 3.59], [2.82, 1.38, 7.49], [3.72, 9.0, 1.76], [1.64, 0.36, 1.18], [5.54, 4.83, 7.36], [2.34, 5.45, 3.73], [9.7, 3.89, 10.61], [0.23, 3.01, 8.16], [3.53, 7.56, 10.61], [10.49, 8.74, 10.4]]}}, "density": {"method": "The volume that VASP's r²SCAN+rVV10 gave after the learned potential's quench.", "known_error": "It was 4% from the measured density (root mean square) in 45 oxide glasses and dense films.", "g_per_cm3": 2.25}, "thermal_conductivity": {"method": "Calculated by the harmonic theory of Allen and Feldman, in r²SCAN+rVV10 without spin, by our plane-wave PAW DFT code. That relaxed the cell's atoms again at its volume, to 0.003 eV/Å, and found its force constants by perturbation theory, at 500 eV and Γ. They were interpolated to 4×4×4 wavevectors, with the long-ranged forces of the Born charges. A mode's diffusivity sums its couplings to the others by the heat flux, and we gave that sum's delta function a Gaussian's standard deviation of 2.1 meV, which is four spacings of the lower half of the modes. The modes have Bose–Einstein statistics, and the structure is frozen at every temperature. Anharmonicity, the long free paths of sound waves, any electrons' heat and a film's interfaces are left out.", "known_error": "It usually reads low, and it failed its check on films. For about 55 bulk oxide glasses at room temperature, it gave a median 0.8 of the measured value, and 0.65 to 1.1 for eight in ten. About a quarter of those were measured as diffusivities, which we multiplied by our own heat capacities. For 19 oxide and nitride films the median was 0.8 too, but that range was 0.5 to 1.6, and it predicted the changes between one laboratory's films no better than assuming none. In–Zn and In–Ga–Zn oxides read 0.45 to 0.75, and no oxide of Hf or Zr could be checked. Other temperatures are nearly unchecked, and the cold values can be much lower still, as Si₃N₄'s was at 100 K.", "at_300_k_w_per_m_k": 0.882, "along_x_y_and_z_at_300_k_w_per_m_k": [0.937, 0.853, 0.858], "by_temperature_w_per_m_k": {"100 K": 0.37, "150 K": 0.549, "200 K": 0.687, "250 K": 0.796, "300 K": 0.882, "400 K": 1.01, "500 K": 1.09, "600 K": 1.15}}, "dielectric_response": {"method": "Perturbation theory in r²SCAN+rVV10 by our DFT code, on a shifted 2×2×2 mesh, with the ions' part from the harmonic modes at Γ. One soft mode can dominate that part in a cell.", "known_error": "These weren't themselves checked against measurements. In 356 oxide cells both constants were a median 2% above those of a method in VASP, whose static constant erred by about 25% against measured oxides. That one was 1.6 to 1.8 times too high for five of nine films with much La or Zr, and only 0.4 to 0.6 of the four highest measured constants, those of Nb₂O₅, SrTa₂O₆, LaLuO₃ and a bismuth borate.", "electronic_dielectric_constant": 2.74, "static_dielectric_constant": 4.58, "mean_born_charges_e": {"B": 2.06, "N": -2.01, "O": -1.7, "Si": 3.22}}, "notes_on_the_results": {"caution": ["In this cell, as last relaxed in r²SCAN+rVV10 by our DFT code, boron has only two neighbours within 2 Å at 2 of 22 sites. The learned potential's fast quench often leaves such atoms, which a real glass needn't have. In r²SCAN+rVV10, cells with them typically have a harmonic mode at 1,800 to 2,100 cm⁻¹, which cells without them lack."]}, "run_times": ["r²SCAN+rVV10 relaxation, perturbation theory with a field and Allen–Feldman sums in our DFT code (99 atoms): 366 s on 16 vCPUs (AMD EPYC)."]}